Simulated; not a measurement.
{"formula": "CrVO3", "space_group": "R-3", "property": "dielectric response", "method": {"name": "r²SCAN+U (U = 1 eV on Cr and 1 eV on V) finite displacements for the vibrations and the Born charges, by forces and Berry phases, and HSE06 perturbation theory for the electronic permittivity, at 0 K, in its magnetic order", "program": "dft", "known_error": "In our tests of this method on magnetic insulators in which HSE06 gave a value, most of them with a U, the electronic permittivity was typically 5% from the measured one (12 crystals, whose mean errors reached 10%), and the static one typically 7% (15, many measured at room temperature, whose mean errors reached 21%)."}, "notes": ["Perturbation theory here doesn't take r²SCAN with spin, so the electronic permittivity is HSE06's, on the same structure.", "The indices and the reflectance, at normal incidence, hold well below the gap and above the vibrations, and the polarisability is by Clausius and Mossotti's relation. A single permittivity is a mean over directions, and the single index and the reflectance follow from the mean electronic permittivity. The principal indices are listed lowest first, and the birefringence is their spread.", "Tensors have x along a and y in the plane of a and b, and a Born tensor is that of the atom at its site's listed position, with a row for each direction of the field.", "The listed frequencies are harmonic, at Γ and transverse, with each degenerate set given once. Stability away from Γ wasn't calculated.", "The remaining notes are on the crystal's structure and ground state.", "In our tests on oxides, the gap in r²SCAN with a U missed measured ones by 0.5 eV on average, and was about as often too wide as too narrow.", "r²SCAN+U can choose the wrong magnetic order, or give one to a crystal that really has none."], "caution": "Some of these results are doubtful; see the notes after them.", "values": {"static_permittivity": 12.9, "electronic_permittivity": 5.58, "ionic_permittivity": 7.28, "refractive_index": 2.36, "principal_refractive_indices": [2.324, 2.383, 2.383], "birefringence": 0.059, "reflectance_below_the_gap": 0.164, "electronic_polarisability_Å3_per_formula_unit": 7.17, "static_permittivity_tensor": [[12.4, 0, 0], [0, 12.4, 0], [0, 0, 13.9]], "electronic_permittivity_tensor": [[5.68, 0, 0], [0, 5.68, 0], [0, 0, 5.4]], "born_charges_e": [{"site": "Cr", "mean": 3.31, "tensor": [[3.4, -0.08, 0], [0.08, 3.4, 0], [0, 0, 3.13]]}, {"site": "V", "mean": 3.68, "tensor": [[3.55, 0.36, 0], [-0.36, 3.55, 0], [0, 0, 3.93]]}, {"site": "O", "mean": -2.33, "tensor": [[-2.45, 0.33, -0.72], [0.52, -2.18, 0.06], [-0.87, -0.17, -2.35]]}], "infrared_active_frequencies_cm-1": [298, 358, 384, 426, 502, 503, 557, 602], "permittivity_that_each_adds": [0.1, 1.26, 0.85, 0.04, 3.26, 1.51, 0.25, 0.01], "other_optical_frequencies_cm-1": [235, 289, 305, 335, 374, 434, 473, 531, 589, 668], "highest_polar_longitudinal_frequency_cm-1": 730}, "structure": {"cell": {"a": 4.991, "c": 13.812}, "sites": [["Cr", "6c", 0, 0, 0.1531], ["V", "6c", 0, 0, 0.3504], ["O", "18f", 0.001, 0.3064, 0.7511]], "relaxed_in": "r²SCAN+U (U = 1 eV on Cr and 1 eV on V)", "starting_structure": "a calculated one from the Open Quantum Materials Database"}, "ground_state": {"method": "r²SCAN+U", "program": "dft", "energy_above_hull_meV_per_atom": 1, "magnetic_order": "antiferromagnetic"}, "notes_on_the_results": {"notes": ["Of the 7.28 that the ions add to the mean permittivity, 3.26 comes from the vibration at 502 cm⁻¹ (kinetic energy 81% O), 1.51 from that at 503 cm⁻¹ (80% O and 19% Cr) and 1.26 from that at 358 cm⁻¹ (74% O and 25% V). The lowest vibration that adds 0.1 or more is at 298 cm⁻¹ (53% V and 45% Cr), and adds 0.10. The polar vibrations' mean frequency, weighted by what each adds and taken over inverse squares, is 445 cm⁻¹.", "The lowest optical vibration's kinetic energy is 69% V and 28% Cr, and the highest one's 100% O.", "Where the gap without exact exchange is narrow or closed, as it is here, HSE06's electronic permittivity can be far off.", "The structure's symmetry forbids piezoelectricity.", "For comparison, the crystal was relaxed again and calculated wholly in PBEsol, with a U of 2.8 eV on Cr and 2.4 eV on V. Its volume there is 0.8% smaller. Its gap on the k-mesh is then 1.23 eV. That gives a mean electronic permittivity of 7.90 and a static one of 14.8, with the lowest vibration at 238 cm⁻¹. That relaxation, and any run in PBEsol with phonons or Berry phases, count in this record's times, but not in its values."]}, "run_times": {"this_property": ["r²SCAN+U finite-difference Γ-point phonons with their ground state (20 atoms, 196 k-points, spin-polarised): 25 min on 16 vCPUs (Intel Xeon).", "r²SCAN+U single point with Berry-phase polarisation, 11 runs (20 atoms, 8×8×8 k-mesh, spin-polarised): 45 s to 5.9 min each on 16 vCPUs (Intel Xeon), summing to 42 min.", "HSE06 single point (20 atoms, 49 k-points, spin-polarised): 4.6 min on 16 vCPUs (Intel Xeon).", "HSE06 DFPT permittivity and Born charges with their ground state (20 atoms, 49 k-points, further k-points of its own for the field's response, spin-polarised): 5.0 min on 32 vCPUs (Intel Xeon).", "PBEsol+U single point, 4 runs (20 atoms, spin-polarised): from 8 s (32 k-points, light settings) to 12 s (49 k-points) on 4 vCPUs (AMD EPYC), summing to 40 s.", "PBEsol+U single point (20 atoms, 242 k-points, spin-polarised): 11 s on 16 vCPUs (AMD EPYC).", "PBEsol+U search for the lowest filling of the orbitals, 2 runs (20 atoms, 16 k-points, spin-polarised, light settings): 4 to 50 s each on 4 vCPUs (AMD EPYC).", "PBEsol+U relaxation (20 atoms, 49 k-points, spin-polarised, 5 steps): 10 s on 16 vCPUs (AMD EPYC).", "PBEsol+U single point with band energies, 2 runs (20 atoms, 242 k-points, spin-polarised): 10 s (bands at 18 k-points) and 16 s (bands at 68 k-points) on 16 vCPUs (AMD EPYC).", "PBEsol+U DFPT Γ-point phonons, permittivity and Born charges with their ground state (20 atoms, 196 k-points, further k-points of its own for the field's response, spin-polarised): 2.9 min on 16 vCPUs (Intel Xeon).", "Together these used 23 vCPU-hours."]}}